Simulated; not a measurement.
{"series": "Capture at the levels of B_Si in hafnon, HfSiO₄", "what_changes": "the charge", "about": "These values are gathered from the members' own records, and the series may have further members that aren't given here. A pair of members is compared in the methods that have both. The methods disagree on it if two put it in opposite orders, each by more than any stated margin, and it's otherwise too close to tell if one is within that margin. Signs are counted likewise. A percentage is null where the mean size is within the margin. Agreement between methods doesn't show that they're right.", "quantities": [{"quantity": "the level above the valence band, in eV", "methods_and_checks": ["DFT, in supercells of 120 to 224 sites, with the screened hybrid HSE06, r²SCAN with 1/ε∞ of exact exchange (DD-r²SCAN), the middle-range hybrid HISS and plain r²SCAN. Each has its own band edges and its own curves, along the line between the two charges' minima. A small v is a vacancy. HSE06's levels passed their lab check, missing 55 measured ones, mostly in Si, Ge and GaN, by 0.13 eV on average (10% of the gap), while HISS's and r²SCAN's failed it. HSE06's differences within a host missed by 0.14 eV, nearly their own mean size, its only three in oxides were about 0.4 eV too shallow, and no gate oxide or silicon nitride was checked."], "members": [{"member": "(+1/0)", "note": "Its own record has further notes. It's outside the gap in r²SCAN. The search for starts, in HSE06 or r²SCAN, met a state well under its own lowest B_Si(+1), at this charge or another, in which the host had rearranged further or another defect had formed. That state wasn't taken as a start.", "HSE06": 0.66, "HISS": 1.22, "r²SCAN": -0.08}, {"member": "(0/-1)", "note": "Its own record has further notes.", "HSE06": 1.17, "r²SCAN": 0.53}], "agreement": {"margin": 0.03, "all methods": {"on_each_pair's_order": {"disagree": 0}}, "r²SCAN against HSE06": {"on_each_pair's_order": {"disagree": 0}, "mean_difference": -0.69, "mean_absolute_difference_as_percent_of_the_mean_size": 75.4, "mean_absolute_difference_in_changes_between_members_as_percent_of_their_mean_size": 19.6}}}, {"quantity": "the mean of the two charges' relaxation energies, in eV", "methods_and_checks": ["DFT, in supercells of 120 to 224 sites, with the screened hybrid HSE06, r²SCAN with 1/ε∞ of exact exchange (DD-r²SCAN), the middle-range hybrid HISS and plain r²SCAN. Each has its own band edges and its own curves, along the line between the two charges' minima. A small v is a vacancy. These missed their lab check: 20 in HSE06, mostly in GaN, were too large by 0.17 eV on average (53% of their mean), as an offset and not a factor, though changes within a host were good to 28%."], "members": [{"member": "(+1/0)", "note": "Its own record has further notes. HSE06's and r²SCAN's rest on an extended curve.", "HSE06": 1.16, "HISS": 1.62}, {"member": "(0/-1)", "note": "Its own record has further notes. r²SCAN's rests on an extended curve.", "HSE06": 1.23, "r²SCAN": 0.68}]}, {"quantity": "the classical barrier to capturing a hole, in eV, where the level is in the gap and the curves give one under 2.5", "methods_and_checks": ["DFT, in supercells of 120 to 224 sites, with the screened hybrid HSE06, r²SCAN with 1/ε∞ of exact exchange (DD-r²SCAN), the middle-range hybrid HISS and plain r²SCAN. Each has its own band edges and its own curves, along the line between the two charges' minima. A small v is a vacancy. These missed their lab check: half of 16 in HSE06 were 0.12 to 2.3 eV where the measured activation energy is under 0.09, so a high one doesn't show that the real capture is slow."], "members": [{"member": "(+1/0)", "note": "Its own record has further notes. HSE06's and HISS's rest on an extended curve.", "HSE06": 0.05, "HISS": 0.03}, {"member": "(0/-1)", "note": "Its own record has further notes. r²SCAN's rests on an extended curve. In HSE06 the carrier moves to other atoms on the way to the valence band, and the curves follow it.", "HSE06": 0.02, "r²SCAN": 0.0}]}]}